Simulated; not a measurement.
{"formula": "Pd4B", "space_group": "C2/c", "property": "optical response and colour of a metal", "method": {"name": "r²SCAN", "program": "dft", "known_error": "In our tests on 21 metals, its reflectance near 633 nm missed the measured one by 4 percentage points in the median, but by 19 to 28 in copper, TiN and AuAl₂, and in an earlier test by 38 in VN."}, "notes": ["The spectrum is that of independent particles, without local fields or spin–orbit coupling. The free electrons' damping isn't calculated, but taken as 0.1 eV. The transitions between bands are smeared by 0.1 eV, and their lifetimes, which would smooth peaks and dips, are left out.", "A reflectance is a flat surface's at normal incidence, and the colour is that of its mirror reflection in daylight. They and ε are means over polarisations. The film is free-standing and has that mean ε, and the sunlight is AM1.5G. The sphere is far smaller than the wavelength, and a value for a range is a mean over photon energy.", "The lowest plasmon is taken as the first energy at which ε₁ rises through zero with an ε₂ under 2, or under 5 if that zero is sharp. The strongest peak of energy loss can lie far higher. Over 8 eV ε₁ often grazes zero, so the plasmon can be many eV wide, and another zero could have counted. Its energy hasn't been tested against measurement."], "structure": {"cell": {"a": 5.748, "b": 11.534, "c": 4.955, "beta": 124.11}, "sites": [["Pd", "8f", 0.2435, 0.0579, 0.2509], ["Pd", "8f", 0.2463, 0.186, 0.7422], ["B", "4e", 0, 0.6786, 0.25]], "relaxed_in": "r²SCAN", "starting_structure": "a calculated one from the Alexandria database"}, "values": {"unscreened_plasma_energy_of_free_electrons_eV": 5.28, "least_unscreened_plasma_energy_over_polarisations_eV": 4.93, "polarisation_of_plasmon_and_onset": "in the direction in which the crystal conducts best", "lowest_plasmon_eV": 23.72, "interband_onset_eV": null, "reflectance_percent": {"450 nm": 51, "550 nm": 58, "633 nm": 62, "650 nm": 62}, "permittivity_at_633_nm": {"ε1": -7.8, "ε2": 16}, "interband_ε2": {"0.5 eV": 81, "0.75 eV": 26, "1 eV": 28, "1.25 eV": 29, "1.5 eV": 23, "2 eV": 16, "3 eV": 9.5, "5 eV": 5.8}, "plasmonic_quality_−ε1/ε2_at_633_nm": 0.48, "colour_CIELAB": {"L*": 81, "a*": 0, "b*": 7, "C*": 7}, "sunlight_absorbed_by_an_opaque_piece_percent": 35, "daylight_through_a_10_nm_film_percent": 30, "width_of_hyperbolic_range_eV": 0.0, "absorption_of_a_small_sphere_in_water_um2_per_um3": {"400 to 700 nm": 22, "700 to 1350 nm": 5.0}, "mean_interband_ε2_from_800_to_2500_nm": 32}, "ground_state": {"method": "r²SCAN", "program": "dft", "energy_above_hull_meV_per_atom": 0, "magnetic_order": "none"}, "notes_on_the_results": {"notes": ["The free electrons' plasma energy is 5.28 eV (5.8 at 13° from c, 5.1 at 22° from a and 4.9 along b). The plasmon is given for light polarised in the direction in which the crystal conducts best. That polarisation's ε₁ first rises through zero at 4.45 eV, but with an ε₂ of 5.5 that is too damped to count as a plasmon. The lowest zero that is sharp, or has little loss, is the plasmon at 23.72 eV.", "For light polarised in the direction in which the crystal conducts best, the ε₂ of the transitions between bands is already over 1 at 0.3 eV, the lowest energy that is looked at, so no onset is given. A clear window, in which it stays under 1 just above the plasmon, is looked for only where the plasmon lies under 5 eV.", "At 633 nm, depending on the polarisation, the reflectance runs from 60 to 63%, a contrast of 2 points by the unrounded values.", "The absorption of a small sphere of it in water has no strong, clear peak between 0.5 and 5 eV, but rises to 63 μm² per μm³ by 5 eV. The sphere's plasmon needs ε₁ near −3.5 and a small ε₂.", "From 4.29 eV to 8 eV, the highest that is looked at, ε₁ is negative for one polarisation and positive for another, and that is the widest of several such stretches. But to count as hyperbolic it has to be larger in size than ε₂ in both, and no such range is 0.05 eV wide. Within that stretch it comes nearest at 7.88 eV, where ε is −0.62 + 3.4i along b and 0.51 + 3.9i at 52° from c."]}, "run_times": {"this_property": ["r²SCAN single point with independent-particle optics (10 atoms, 504 k-points, 83 empty bands): 28 min on 16 vCPUs (AMD EPYC)."]}}